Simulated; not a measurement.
{"formula": "AcCuPu2N4", "space_group": "Cmcm", "property": "magnetic ground state among collinear orders", "method": {"name": "r²SCAN", "program": "dft", "known_error": "On compounds of Ce, Yb and the actinides in our tests, it told rightly whether a magnet has a net moment or is an antiferromagnet in 29 of 41, and gave moments to 30 of 43 that have no magnetic order."}, "notes": ["The moments are spins alone, and a site's is that within a sphere whose radius is about 0.4 of its atom's shortest bond.", "A label such as N1 counts that element's sites, in the structure's order.", "The values with spin–orbit coupling rest on a further run, with no atom moved and the spins started along c. All the others leave it out. A small change in an actinide's spin doesn't show that the coupling matters little.", "The polarisation is averaged over about 0.1 eV.", "A partly filled 5f shell has several states in r²SCAN, and a calculation can end in one that is up to 0.1 eV per atom above the lowest, with another gap and another ranking of the magnetic orders. In our tests, r²SCAN's volumes for metals with moments on plutonium ran from 6% too small to 10% too large.", "The moments on plutonium are the spins alone, without the orbital moment, which opposes the spin and is usually as large or larger. The real moments on plutonium, and their order, may be quite different, and in many such metals they vanish.", "r²SCAN can give a metal moments that are too large, or that the real one lacks, and can choose the wrong order."], "caution": "Some of these results are doubtful; see the notes after them.", "values": {"magnetic_order": "ferromagnetic", "kind_of_order_is_decided_in_this_method": true, "net_moment_μB_per_formula_unit": 8.0, "magnetisation_T": 0.78, "site_moments_μB": {"Cu": -0.06, "Pu": 3.67, "N1": -0.19, "N2": -0.13, "N3": -0.14}, "spin_polarisation_at_fermi_level_percent": 100, "whole_band_gap_of_the_insulating_spin_eV": 1.8, "with_spin_orbit": {"sizes_of_spin_moments_μB": {"Pu": 3.49, "N": 0.14}, "net_spin_moment_μB_per_formula_unit": 7.7}, "without_it_on_the_same_k_points": {"sizes_of_spin_moments_μB": {"Pu": 3.67, "N": 0.15}, "net_spin_moment_μB_per_formula_unit": 8.0}, "list_of_orders": [{"order": "parallel spins", "energy_meV_per_magnetic_atom": 0}, {"order": "spins opposed in all of the Pu–Pu pairs at 3.33 Å, none at 3.50 Å, all at 4.51 Å and all at 4.87 Å", "energy_meV_per_magnetic_atom": 26}, {"order": "spins opposed in none of the Pu–Pu pairs at 3.33 Å, none at 3.50 Å, all at 4.51 Å and none at 4.87 Å", "energy_meV_per_magnetic_atom": 28}, {"order": "spins opposed in all of the Pu–Pu pairs at 3.33 Å, none at 3.50 Å, none at 4.51 Å and all at 4.87 Å", "energy_meV_per_magnetic_atom": 30}]}, "structure": {"cell": {"a": 3.56, "b": 11.561, "c": 11.631}, "sites": [["Cu", "4c", 0, 0.1664, 0.25], ["Ac", "4c", 0, 0.8991, 0.25], ["Pu", "8f", 0, 0.3676, 0.5562], ["N", "4a", 0, 0, 0], ["N", "4c", 0, 0.5647, 0.25], ["N", "8f", 0, 0.263, 0.1084]], "relaxed_in": "r²SCAN", "starting_structure": "a calculated one from the Alexandria database"}, "ground_state": {"method": "r²SCAN", "program": "dft", "energy_above_hull_meV_per_atom": 0}, "notes_on_the_results": {"notes": ["By their coarse meshes of k-points, the list's energies can be several meV off.", "The pairs that N bridges at over 140° are Pu–N–Pu at 4.51 Å (142°) and 4.87 Å (180°).", "This is the lowest state found from 13 collinear starts. The list's distances and energies, per Pu, are from rougher runs with fewer k-points, on the structure relaxed from parallel spins. With the two compared states relaxed and with the full k-points, the best other state lies 18.0 meV per Pu higher. The gap depends on the magnetic order: on the k-points of the final runs in r²SCAN, an order with opposed spins at +18.0 meV per Pu has a gap of about 0.4 eV, where the given order has none. The list leaves out further states, from +48 up.", "It is a half-metal, with its gap in the minority spin. DFT can miss strong correlation in the 5f bands of plutonium, so the real states at the Fermi level may be quite different.", "The ground state's bands, in r²SCAN, touch or overlap only slightly, and that functional can close a real gap."]}}